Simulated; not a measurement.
{"formula": "LaAu5", "space_group": "P6/mmm", "property": "Mössbauer parameters", "of": {"nucleus": "197Au"}, "method": {"name": "r²SCAN", "program": "dft", "known_error": "Those of linear gold(I) were 11 to 38% too small, and those of square-planar gold(III) up to 1.9 mm/s off, most of all where the measured one is near zero."}, "notes": ["Spin–orbit coupling is left out, which can move the gradients at and beside Au. In our tests it moved some heavy elements' by next to nothing, and Bi's in Bi₂Se₃ by over half.", "The line was fitted to shifts from −1.47 to +2.45 mm/s, so one outside that range may be further off."], "caution": "The crystal's structure or ground state is in some doubt; see the notes after the results.", "structure": {"cell": {"a": 5.561, "c": 4.727}, "sites": [["La", "1a", 0, 0, 0], ["Au", "2c", "1/3", "2/3", 0], ["Au", "3g", 0.5, 0, 0.5]], "relaxed_in": "r²SCAN", "starting_structure": "a calculated one from the Open Quantum Materials Database"}, "values": {"sites": {"Au1": {"isomer_shift_mm_per_s": null, "quadrupole_splitting_mm_per_s": -2.35, "Vzz_1e21_V_per_m2": -22.2, "asymmetry": 0, "Vzz_axis": "along c"}, "Au2": {"isomer_shift_mm_per_s": null, "quadrupole_splitting_mm_per_s": 2.47, "Vzz_1e21_V_per_m2": 22.2, "asymmetry": 0.56, "Vzz_axis": "at right angles to c"}}}, "ground_state": {"method": "r²SCAN", "program": "dft", "energy_above_hull_meV_per_atom": 66, "magnetic_order": "none"}, "notes_on_the_results": {"notes": ["The parameters are for atoms at rest. Velocities are for the γ ray of 77.3 keV. The splitting has the sign of eQVzz, for the ground level's tabulated quadrupole moment Q of +547 mb (Stone, IAEA, INDC(NDS)-0833, 2021). A site's number counts its element's sites in the structure's order.", "At Au1 the isomer shift comes out as +2.54 mm/s.", "At Au2 the isomer shift comes out as +0.99 mm/s.", "By Löwdin's projections in the DFT code, Au1's d orbitals hold 9.68 electrons, and dxy + dx²−y² − (dxz + dyz)/2 − dz² is 0.00, with z along the axis of Vzz; Au2's d orbitals hold 9.71 electrons, and dxy + dx²−y² − (dxz + dyz)/2 − dz² is −0.01, with z along the axis of Vzz. These counts move charge from anions to cations, so they compare only between sites with like neighbours, and to about 0.03 electron. A positive imbalance makes Vzz more positive, but uneven p orbitals, which aren't counted, often outweigh it.", "The isomer shift is against a source in Pt, from the density at the nucleus by a straight line that is fitted to the measured shifts of 12 sites. It misses those by nearly a fifth of their range, so the shift isn't given as a value.", "The remaining notes are on the crystal's structure and ground state.", "Another structure of this formula, one from OQMD in space group F-43m, lies 40 meV per atom below the crystal."]}, "run_times": {"this_property": ["r²SCAN single point with electric field gradients (6 atoms, 3,825 k-points): 75 s on 4 vCPUs (Intel Xeon).", "r²SCAN single point with electric field gradients on a coarser k-mesh as a check (6 atoms, 2,016 k-points): 32 s on 4 vCPUs (Intel Xeon).", "r²SCAN single point (6 atoms, 891 k-points): 27 s on 4 vCPUs (Intel Xeon).", "Together these used 8.9 vCPU-minutes."]}}